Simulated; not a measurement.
{"formula": "C12H15N5O5", "space_group": "P-1", "property": "electric field gradients and quadrupole couplings", "method": {"name": "r²SCAN+rVV10", "program": "dft", "known_error": "In our tests on 74 crystals, 83 quadrupole couplings of various elements lay typically 10% from the measured ones, and within 25% four times in five, though small ones can be far off."}, "notes": ["The gradients are for atoms at rest. Vzz is the tensor's principal value of largest size. A coupling is the size of eQVzz/h, for the isotope's tabulated quadrupole moment Q (Stone, IAEA, INDC(NDS)-0833, 2021). A site's number counts its element's sites in the structure's order.", "Our tests had no ²H, and no ¹⁴N in a molecule. Where water or a CH₃, NH₃ or NH₄ group turns, a measured coupling is an average, and can be far smaller."], "caution": "Some of these results are doubtful; see the notes after them.", "values": {"sites": {"C1": {"Vzz_1e21_V_per_m2": 2.67, "asymmetry": 0.91}, "C2": {"Vzz_1e21_V_per_m2": 1.93, "asymmetry": 0.75}, "C3": {"Vzz_1e21_V_per_m2": 2.82, "asymmetry": 0.32}, "C4": {"Vzz_1e21_V_per_m2": 3.74, "asymmetry": 0.1}, "C5": {"Vzz_1e21_V_per_m2": 3.46, "asymmetry": 0.42}, "C6": {"Vzz_1e21_V_per_m2": 2.31, "asymmetry": 0.12}, "C7": {"Vzz_1e21_V_per_m2": -0.9, "asymmetry": 0.98}, "C8": {"Vzz_1e21_V_per_m2": 3.63, "asymmetry": 0.61}, "C9": {"Vzz_1e21_V_per_m2": 3.69, "asymmetry": 0.66}, "C10": {"Vzz_1e21_V_per_m2": 3.92, "asymmetry": 0.1}, "C11": {"Vzz_1e21_V_per_m2": 4.05, "asymmetry": 0.21}, "C12": {"Vzz_1e21_V_per_m2": 2.24, "asymmetry": 0.8}, "H1": {"Vzz_1e21_V_per_m2": 2.87, "asymmetry": 0.04, "isotope": "2H", "quadrupole_coupling_size_MHz": 0.199, "highest_NQR_line_MHz": 0.151}, "H2": {"Vzz_1e21_V_per_m2": 3.5, "asymmetry": 0.17, "isotope": "2H", "quadrupole_coupling_size_MHz": 0.242, "highest_NQR_line_MHz": 0.191}, "H3": {"Vzz_1e21_V_per_m2": 2.86, "asymmetry": 0.04, "isotope": "2H", "quadrupole_coupling_size_MHz": 0.198, "highest_NQR_line_MHz": 0.15}, "H4": {"Vzz_1e21_V_per_m2": 3.19, "asymmetry": 0.16, "isotope": "2H", "quadrupole_coupling_size_MHz": 0.221, "highest_NQR_line_MHz": 0.174}, "H5": {"Vzz_1e21_V_per_m2": 2.56, "asymmetry": 0.02, "isotope": "2H", "quadrupole_coupling_size_MHz": 0.177, "highest_NQR_line_MHz": 0.133}, "H6": {"Vzz_1e21_V_per_m2": 2.85, "asymmetry": 0.03, "isotope": "2H", "quadrupole_coupling_size_MHz": 0.197, "highest_NQR_line_MHz": 0.149}, "H7": {"Vzz_1e21_V_per_m2": 2.96, "asymmetry": 0.07, "isotope": "2H", "quadrupole_coupling_size_MHz": 0.205, "highest_NQR_line_MHz": 0.157}, "H8": {"Vzz_1e21_V_per_m2": 3.45, "asymmetry": 0.17, "isotope": "2H", "quadrupole_coupling_size_MHz": 0.239, "highest_NQR_line_MHz": 0.189}, "H9": {"Vzz_1e21_V_per_m2": 2.75, "asymmetry": 0.05, "isotope": "2H", "quadrupole_coupling_size_MHz": 0.19, "highest_NQR_line_MHz": 0.145}, "H10": {"Vzz_1e21_V_per_m2": 2.78, "asymmetry": 0.09, "isotope": "2H", "quadrupole_coupling_size_MHz": 0.192, "highest_NQR_line_MHz": 0.148}, "H11": {"Vzz_1e21_V_per_m2": 2.72, "asymmetry": 0.08, "isotope": "2H", "quadrupole_coupling_size_MHz": 0.188, "highest_NQR_line_MHz": 0.144}, "H12": {"Vzz_1e21_V_per_m2": 2.81, "asymmetry": 0.07, "isotope": "2H", "quadrupole_coupling_size_MHz": 0.194, "highest_NQR_line_MHz": 0.149}, "H13": {"Vzz_1e21_V_per_m2": 2.73, "asymmetry": 0.08, "isotope": "2H", "quadrupole_coupling_size_MHz": 0.188, "highest_NQR_line_MHz": 0.145}, "H14": {"Vzz_1e21_V_per_m2": 2.74, "asymmetry": 0.09, "isotope": "2H", "quadrupole_coupling_size_MHz": 0.189, "highest_NQR_line_MHz": 0.146}, "H15": {"Vzz_1e21_V_per_m2": 2.72, "asymmetry": 0.06, "isotope": "2H", "quadrupole_coupling_size_MHz": 0.188, "highest_NQR_line_MHz": 0.144}, "O1": {"Vzz_1e21_V_per_m2": -21.1, "asymmetry": 0.85, "isotope": "17O", "quadrupole_coupling_size_MHz": 13.1, "highest_NQR_line_MHz": 3.54}, "O2": {"Vzz_1e21_V_per_m2": -20.9, "asymmetry": 0.91, "isotope": "17O", "quadrupole_coupling_size_MHz": 12.9, "highest_NQR_line_MHz": 3.47}, "O3": {"Vzz_1e21_V_per_m2": -15.7, "asymmetry": 0.13, "isotope": "17O", "quadrupole_coupling_size_MHz": 9.69, "highest_NQR_line_MHz": 2.9}, "O4": {"Vzz_1e21_V_per_m2": -15.6, "asymmetry": 0.09, "isotope": "17O", "quadrupole_coupling_size_MHz": 9.68, "highest_NQR_line_MHz": 2.9}, "O5": {"Vzz_1e21_V_per_m2": -15.2, "asymmetry": 0.17, "isotope": "17O", "quadrupole_coupling_size_MHz": 9.42, "highest_NQR_line_MHz": 2.81}, "N1": {"Vzz_1e21_V_per_m2": -2.04, "asymmetry": 0.8, "Vzz_axis": "at 59° to its shortest bond (to O)", "isotope": "14N", "quadrupole_coupling_size_MHz": 1.01, "highest_NQR_line_MHz": 0.957}, "N2": {"Vzz_1e21_V_per_m2": -9.5, "asymmetry": 0.71, "Vzz_axis": "at 88° to the line to its nearest atom, an H", "isotope": "14N", "quadrupole_coupling_size_MHz": 4.69, "highest_NQR_line_MHz": 4.35}, "N3": {"Vzz_1e21_V_per_m2": -12.1, "asymmetry": 0.74, "Vzz_axis": "at 63° to the line to its nearest atom, an H", "isotope": "14N", "quadrupole_coupling_size_MHz": 5.96, "highest_NQR_line_MHz": 5.57}, "N4": {"Vzz_1e21_V_per_m2": -7.38, "asymmetry": 0.11, "Vzz_axis": "at 88° to its shortest bond (to C)", "isotope": "14N", "quadrupole_coupling_size_MHz": 3.65, "highest_NQR_line_MHz": 2.84}, "N5": {"Vzz_1e21_V_per_m2": -7.65, "asymmetry": 0.1, "Vzz_axis": "at 89° to its shortest bond (to C)", "isotope": "14N", "quadrupole_coupling_size_MHz": 3.78, "highest_NQR_line_MHz": 2.93}}}, "structure": {"cell": {"a": 7.702, "b": 8.099, "c": 12.029, "alpha": 72.9, "beta": 79.88, "gamma": 62.84}, "sites": [["C", "2i", -0.0053, 0.4235, 0.2464], ["C", "2i", 0.0589, 0.4284, 0.6967], ["C", "2i", 0.0576, 0.7293, 0.6923], ["C", "2i", 0.1566, 0.4316, 0.5895], ["C", "2i", 0.1522, 0.732, 0.5812], ["C", "2i", 0.2038, 0.5843, 0.53], ["C", "2i", 0.2819, 0.9909, 0.9195], ["C", "2i", 0.3609, 0.1345, 0.9034], ["C", "2i", 0.3836, 0.8441, 0.8501], ["C", "2i", 0.4606, 0.2128, 0.3405], ["C", "2i", 0.4593, 0.6917, 0.224], ["C", "2i", 0.4727, 0.9499, 0.2781], ["H", "2i", -0.017, 0.6864, 0.2609], ["H", "2i", 0.0961, 0.6374, 0.0065], ["H", "2i", 0.1934, 0.3143, 0.5503], ["H", "2i", 0.1426, 0.318, 0.1047], ["H", "2i", 0.13, 0.0711, 0.8923], ["H", "2i", 0.1836, 0.853, 0.5371], ["H", "2i", 0.2758, 0.5892, 0.4442], ["H", "2i", 0.2921, 0.5266, 0.079], ["H", "2i", 0.2736, 0.9225, 1.0116], ["H", "2i", 0.303, 0.2707, 0.3571], ["H", "2i", 0.3002, 0.7525, 0.2312], ["H", "2i", 0.5058, 0.3277, 0.3071], ["H", "2i", 0.4675, 0.8793, 0.579], ["H", "2i", 0.4815, 0.4045, 0.6932], ["H", "2i", 0.4834, 0.3843, 0.8445], ["O", "2i", 0.0688, 0.0111, 0.6855], ["O", "2i", 0.0738, 0.1082, 0.1631], ["O", "2i", 0.3227, 0.231, 0.9732], ["O", "2i", 0.375, 0.6906, 0.8787], ["O", "2i", 0.3846, 0.9122, 0.3688], ["N", "2i", 0.0156, 0.8852, 0.7398], ["N", "2i", 0.0921, 0.4301, 0.1418], ["N", "2i", 0.1437, 0.5824, 0.089], ["N", "2i", 0.4771, 0.1555, 0.8047], ["N", "2i", 0.4793, 0.8972, 0.7475]], "relaxed_in": "r²SCAN+rVV10", "starting_structure": "a measured one from the Crystallography Open Database"}, "ground_state": {"method": "r²SCAN+rVV10", "program": "dft", "energy_above_hull_meV_per_atom": 290, "magnetic_order": "none"}, "notes_on_the_results": {"notes": ["By Löwdin's projections, N2's p orbital along the axis of Vzz holds 1.62 electrons, and the two across it 1.17 each on average; N3's p orbital along the axis of Vzz holds 1.78 electrons, and the two across it 1.17 each on average; N5's p orbital along the axis of Vzz holds 1.55 electrons, and the two across it 1.19 each on average. These counts move charge from anions to cations, so they compare only between sites with like neighbours, and to about 0.03 electron. In our tests such counts followed large changes of a gradient, but not always those of about 10%.", "Where the asymmetry is near 1, Vzz's sign and axis say little.", "The remaining notes are on the crystal's structure and ground state.", "Its volume ends 8% smaller and its cell's c ends 7% shorter than in the measured structure from which it began. The calculation leaves out thermal and zero-point expansion.", "In our tests on crystals of molecules, so narrow a gap in r²SCAN+rVV10 was typically 25 to 40% narrower than HSE06's, which may itself be too narrow."]}, "run_times": {"this_property": ["r²SCAN+rVV10 single point with electric field gradients (74 atoms, 75 k-points): 51 s on 16 vCPUs (Intel Xeon).", "r²SCAN+rVV10 single point (74 atoms, 75 k-points): 80 s on 16 vCPUs (Intel Xeon).", "Together these used 35 vCPU-minutes."]}}